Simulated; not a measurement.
{"formula": "Ti4CuSnC2", "space_group": "P-6m2", "property": "plasma frequency and Fermi velocity", "method": {"name": "r²SCAN", "program": "The DFT code and BoltzTraP2 26.3.1", "known_error": "In our tests on 28 metals, its plasma frequencies missed the measured ones by 13% in the median and were mostly too high, most of all in the magnets Fe and FeSn, at 1.7 and 2.6 times the measured."}, "notes": ["BoltzTraP2 interpolated the bands from 364 irreducible k-points. The sums over the Fermi surface are at 300 K, without spin–orbit coupling. The plasma frequency is Drude's, unscreened. All electrons are taken to have one mean free path λ, which isn't calculated. Correlations that make electrons heavier are left out.", "These are the figures of the magnetic order that is given, and can change much with that order."], "caution": "The crystal's structure or ground state is in some doubt; see the notes after the results.", "values": {"plasma_frequency_eV": 3.53, "rms_fermi_velocity_1e5_m_per_s": 3.48, "resistivity_times_mean_free_path_1e-16_ohm_m2": 15.1, "lowest_plasma_frequency_eV": 2.48, "highest_plasma_frequency_eV": 3.95, "resistivity_times_mean_free_path_along_best_axis_1e-16_ohm_m2": 12.4, "resistivity_times_mean_free_path_along_worst_axis_1e-16_ohm_m2": 26.4, "spin_polarisation_of_current_percent": 2}, "structure": {"cell": {"a": 3.099, "c": 13.359}, "sites": [["Ti", "2g", 0, 0, 0.3246], ["Ti", "2h", "1/3", "2/3", 0.1528], ["Cu", "1a", 0, 0, 0], ["Sn", "1d", "1/3", "2/3", 0.5], ["C", "2i", "2/3", "1/3", 0.2399]], "relaxed_in": "r²SCAN", "starting_structure": "a calculated one from the Open Quantum Materials Database"}, "ground_state": {"method": "r²SCAN", "program": "dft", "energy_above_hull_meV_per_atom": 90, "magnetic_order": "ferromagnetic", "kind_of_order_is_decided_in_this_method": false}, "notes_on_the_results": {"notes": ["The plasma frequency is 3.95 eV in the ab plane and 2.48 along c, with a root mean square of 3.53.", "The resistivity times λ is 12.4 × 10⁻¹⁶ Ω m² in the ab plane and 26.4 along c, with a harmonic mean of 15.1.", "The mean plasma frequency is 2.52 eV for the majority spin and 2.47 eV for the minority spin, which add in squares. In these sums the two spins have 0.22 and 0.32 states per eV and atom, with root-mean-square velocities of 3.87 and 3.19 × 10⁵ m/s. With one relaxation time, the current's spin polarisation is 2%, in favour of the majority spin.", "The remaining notes are on the crystal's structure and ground state.", "The magnetic order is undecided, since a rougher run with opposed spins, which are slight within the atomic spheres, ended near or below parallel spins and wasn't followed up. DFT often gives a metal weak moments that the real one lacks, so this one's may not be real."]}, "run_times": {"this_property": ["r²SCAN single point with band energies, 5 runs (8 atoms, 1,024 k-points, spin-polarised): from 19 s (bands at 81 k-points) to 59 s (bands at 320 k-points) on 16 vCPUs (Intel Xeon), summing to 3.1 min.", "BoltzTraP2, band interpolation and Boltzmann transport, 3 runs (8 atoms, 12 bands): from 5 s (81 irreducible k-points) to 6 s (364 irreducible k-points) on 4 vCPUs (Intel Xeon), summing to 17 s.", "Together these used 51 vCPU-minutes."]}}